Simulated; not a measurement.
{"formula": "(NH4)4(CO3)(HCO3)2·H2O", "space_group": "Fmm2", "property": "spin–orbit splittings at the band edges", "method": {"name": "r²SCAN with spin–orbit coupling", "program": "dft", "known_error": "In our tests on 11 semiconductors with no atom heavier than tellurium, r²SCAN's split-off energies were typically 5% under the measured ones (in Carrier and Wei, arXiv:cond-mat/0403409), while its gaps are usually too narrow, and its spin splittings have had only one test against measurement (Sakano et al., arXiv:1205.3005)."}, "notes": ["The bands, and so the gap, were made self-consistent with spin–orbit coupling, with no atom moved.", "Coordinates of k are in the reciprocal axes of the conventional cell.", "The remaining notes are on the crystal's structure and ground state.", "In a crystal of molecules, the gap in r²SCAN+rVV10 was typically 35 to 45% narrower than by G₀W₀ in our tests."], "values": {"r²SCAN_gap_without_the_coupling_eV": 5.44, "r²SCAN_gap_with_the_coupling_eV": 5.44, "valence_top_at": "near k = (0.06, 0, 0.5)", "conduction_bottom_at": "Γ", "valence_spin_splitting_meV": 0, "conduction_spin_splitting_meV": 0, "conduction_spin_splitting_coefficient_α_eV_Å": "under 0.05"}, "structure": {"cell": {"a": 6.931, "b": 15.744, "c": 10.498}, "sites": [["C", "4a", 0, 0, 0], ["C", "8c", 0, 0.2244, 0.4851], ["H", "8c", 0, 0.0501, 0.455], ["H", "8c", 0, 0.1545, 0.0142], ["H", "16e", 0.163, 0.1696, 0.2842], ["H", "16e", 0.1579, 0.076, 0.2068], ["H", "16e", 0.1655, 0.1452, 0.6739], ["H", "16e", 0.169, 0.0959, 0.8174], ["O", "4a", 0, 0, 0.1228], ["O", "4a", 0, 0, 0.4001], ["O", "8c", 0, 0.0705, 0.9385], ["O", "8c", 0, 0.1518, 0.537], ["O", "8c", 0, 0.2095, 0.0653], ["O", "8c", 0, 0.2387, 0.3668], ["N", "16e", 0.2472, 0.1217, 0.2454]], "relaxed_in": "r²SCAN+rVV10", "starting_structure": "a measured one from the Crystallography Open Database"}, "ground_state": {"method": "r²SCAN+rVV10", "program": "dft", "energy_above_hull_meV_per_atom": 0, "magnetic_order": "none"}, "notes_on_the_results": {"notes": ["Without the coupling, neither edge is a threefold level that lies clear of the other bands, so no split-off energy is given.", "Spins at the valence edge: the band's two branches lie within 1 meV of each other. The edge is a valley away from the k-points at which time reversal makes them meet, so it has no linear coefficient.", "Spins at the conduction edge: the band's two branches lie within 1 meV of each other. Near Γ they have no splitting that is linear in k, or one with a coefficient under 0.05 eV Å."]}, "run_times": {"this_property": ["r²SCAN single point (37 atoms, 45 k-points): 13 s on 4 vCPUs (AMD EPYC).", "r²SCAN single point (37 atoms, 144 k-points): 9 s on 16 vCPUs (AMD EPYC).", "r²SCAN single point with band energies, 2 runs (37 atoms, 45 k-points): 7 s (bands at 11 k-points) and 13 s (bands at 51 k-points) on 16 vCPUs.", "r²SCAN+SOC single point with band energies (37 atoms, 45 k-points, with a search for the band edges over many further k-points): 45 s on 16 vCPUs (AMD EPYC).", "Together these used 21 vCPU-minutes."]}}